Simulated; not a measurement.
{"formula": "YPTeSe3", "space_group": "P-1", "property": "electric field gradients and quadrupole couplings", "method": {"name": "r²SCAN+rVV10", "program": "dft", "known_error": "In our tests on 74 crystals, 83 quadrupole couplings of various elements lay typically 10% from the measured ones, and within 25% four times in five, though small ones can be far off."}, "notes": ["The gradients are for atoms at rest. Vzz is the tensor's principal value of largest size. A site's number counts its element's sites in the structure's order.", "Spin–orbit coupling is left out, which can move the gradients at and beside Te. In our tests it moved some heavy elements' by next to nothing, and Bi's in Bi₂Se₃ by over half.", "The remaining notes are on the crystal's structure and ground state.", "Without spin–orbit coupling, a narrow gap in r²SCAN+rVV10 of a compound of Sb, Te, Hg or Tl can be too wide as well as too narrow."], "values": {"sites": {"Y": {"Vzz_1e21_V_per_m2": -4.16, "asymmetry": 0.76}, "P": {"Vzz_1e21_V_per_m2": -1.3, "asymmetry": 0.28, "Vzz_axis": "at 28° to its shortest bond (to Se)"}, "Te": {"Vzz_1e21_V_per_m2": 69.7, "asymmetry": 0.07}, "Se1": {"Vzz_1e21_V_per_m2": 41.6, "asymmetry": 0.05}, "Se2": {"Vzz_1e21_V_per_m2": 42.3, "asymmetry": 0.08}, "Se3": {"Vzz_1e21_V_per_m2": 45.9, "asymmetry": 0.27}}}, "structure": {"cell": {"a": 6.779, "b": 6.881, "c": 7.113, "alpha": 88.6, "beta": 86.75, "gamma": 87.97}, "sites": [["Y", "2i", 0.1996, 0.2322, 0.068], ["P", "2i", 0.3016, 0.7512, 0.7922], ["Te", "2i", 0.3738, 0.7588, 0.1279], ["Se", "2i", 0.0984, 0.0066, 0.7401], ["Se", "2i", 0.1019, 0.5073, 0.7487], ["Se", "2i", 0.4318, 0.2539, 0.3919]], "relaxed_in": "r²SCAN+rVV10", "starting_structure": "a calculated one from the Open Quantum Materials Database"}, "ground_state": {"method": "r²SCAN+rVV10", "program": "dft", "energy_above_hull_meV_per_atom": 74, "magnetic_order": "none"}, "notes_on_the_results": {"notes": ["By Löwdin's projections, P's p orbital along the axis of Vzz holds 1.03 electrons, and the two across it 1.00 each on average. These counts move charge from anions to cations, so they compare only between sites with like neighbours, and to about 0.03 electron. In our tests an imbalance of under 0.2 electron followed the gradient poorly."]}, "run_times": {"this_property": ["r²SCAN+rVV10 single point with electric field gradients (12 atoms, 128 k-points): 13 s on 16 vCPUs (AMD EPYC).", "r²SCAN+rVV10 single point (12 atoms, 128 k-points): 24 s on 16 vCPUs (AMD EPYC).", "Together these used 9.9 vCPU-minutes."]}}